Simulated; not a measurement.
{"formula": "MnAmTeO6", "space_group": "C2/c", "property": "band gap", "method": {"name": "HSE06, without phonons or spin–orbit coupling", "program": "our DFT code", "known_error": "We have no test on such magnets, and in our tests on four magnetic dioxides of actinides HSE06 missed the measured gap by 0.3 eV on average."}, "notes": ["The least direct gap is taken within one spin.", "With americium this gap may depend on the code: in our one test, of its diiodide, VASP's was 0.4 eV narrower than our DFT code's.", "HSE06 can hold up moments and open a false gap in a compound that is really a metal, as many with one d electron or a mixed valence are.", "Excitations within a partly filled d shell can absorb light far below this gap.", "HSE06 with spin–orbit coupling isn't set up here for magnets.", "Spin–orbit coupling, which is left out, splits a partly filled f shell, and may change this gap markedly.", "Coordinates of k are in the reciprocal axes of the conventional cell.", "The remaining notes are on the crystal's structure and ground state.", "Nearly all the compounds of Am from which the hull is built are copies of like elements' compounds, so a missing competing phase is likelier than usual.", "A partly filled 5f shell has several states in r²SCAN, and a calculation can end in one that is up to 0.1 eV per atom above the lowest, with another gap and another ranking of the magnetic orders. In our tests against measurement, r²SCAN bound trivalent americium too weakly, by about 0.8 eV for each Am atom, and tetravalent by 0.4. So it can make americium divalent where it really isn't.", "The ground state's moments on americium are the spins alone, without the orbital moments that spin–orbit coupling brings. In trivalent americium, the usual kind, the orbital moment cancels the spin, so americium may really have no moment.", "r²SCAN puts the filled 5f levels of americium too high and the empty ones too low, so the real gap may be much wider than r²SCAN's, as it was by 1.5 to 2 eV in our tests of three dioxides.", "The ground state's two gaps alone don't show whether spin–orbit coupling has inverted the bands.", "r²SCAN+U can choose the wrong magnetic order, or give one to a crystal that really has none.", "With a U, an order of the d orbitals can distort a crystal far more than it really does."], "structure": {"cell": {"a": 5.333, "b": 8.778, "c": 10.124, "beta": 91.07}, "sites": [["Mn", "4e", 0, 0.3341, 0.25], ["Am", "4a", 0, 0, 0], ["Te", "4e", 0, 0.6701, 0.25], ["O", "8f", 0.1291, 0.4978, 0.856], ["O", "8f", 0.1579, 0.1849, 0.8643], ["O", "8f", 0.1926, 0.1811, 0.35]], "relaxed_in": "r²SCAN+U (U = 1.7 eV on Mn)", "starting_structure": "a guess, made by putting other elements into another crystal's structure, with its cell estimated from like compounds, by learned potentials and a fit to DFT's volumes"}, "values": {"band_gap_eV": 2.5, "gap_type": "indirect, but nearly direct", "valence_top_at": "Γ", "conduction_bottom_at": "zone-boundary point k = (0, 1, 0)", "least_direct_gap_eV": 2.52, "least_direct_gap_at": "zone-boundary point k = (0, 1, 0)", "band_gap_with_spin_orbit_eV": null, "sizes_of_the_largest_moments_within_atomic_spheres_μB": {"Am": 5.41, "Mn": 3.37}}, "ground_state": {"method": "r²SCAN+U", "program": "our DFT code", "energy_above_hull_meV_per_atom": 0, "band_gap_eV": 0.51, "band_gap_with_spin_orbit_eV": 0.27, "magnetic_order": "ferromagnetic"}, "notes_on_the_results": {"notes": ["Both edges belong to the majority spin.", "The remaining notes are on the crystal's structure and ground state.", "The crystal's relaxation began in space group P-31c with 18 atoms in the primitive cell, and didn't keep that symmetry."]}, "run_times": {"this_property": ["Our DFT code, HSE06 single point with band energies, 2 runs (18 atoms, 30 k-points, bands at 9 k-points, spin-polarised): 8.6 to 11 min each on 16 vCPUs (Intel Xeon).", "Our DFT code, PBEsol+U single point, with its SCF unconverged (18 atoms, 12 k-points, spin-polarised): 61 s on 4 vCPUs (Intel Xeon).", "Our DFT code, PBEsol+U single point, 2 runs (18 atoms, 12 k-points, spin-polarised): 17 s to 2.2 min each on 4 vCPUs (Intel Xeon).", "Our DFT code, PBEsol+U search for the lowest filling of the orbitals (18 atoms, 12 k-points, spin-polarised, light settings): 4.6 min on 4 vCPUs (Intel Xeon).", "Together these used 5.8 vCPU-hours."]}}